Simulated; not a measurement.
{"formula": "VCuAl2", "space_group": "P4/mmm", "property": "magnetic ground state among collinear orders", "method": {"name": "r²SCAN", "program": "dft", "known_error": "On metals of V to Ni other than oxides and halides in our tests, it told rightly whether a magnet has a net moment or is an antiferromagnet in 82 of 96, made strong magnets' net moments 14% too large on average, and gave moments to 13 of 22 that have no magnetic order. Its competing phases and elements may have used one too. Put on one zero, their energies agreed within 0.13 meV per atom in nine of ten, but about one magnetic run in fifty ended in another state."}, "notes": ["The moments are spins alone, and a site's is that within a sphere whose radius is about 0.4 of its atom's shortest bond.", "r²SCAN can give a metal moments that are too large, or that the real one lacks, and can choose the wrong order."], "caution": "Some of these results are doubtful; see the notes after them.", "values": {"magnetic_order": "antiferromagnetic", "kind_of_order_is_decided_in_this_method": true, "net_moment_μB_per_formula_unit": 0.0, "site_moments_μB": {"V": [1.41, -1.41]}, "list_of_orders": [{"order": "the ground state's order (spins opposed in all of the V–V pairs at 3.95 Å)", "energy_meV_per_magnetic_atom": -87}, {"order": "parallel spins (0.3 μB on V)", "energy_meV_per_magnetic_atom": 0}]}, "structure": {"cell": {"a": 3.95, "c": 3.492}, "sites": [["V", "1a", 0, 0, 0], ["Cu", "1c", 0.5, 0.5, 0], ["Al", "2e", 0, 0.5, 0.5]], "relaxed_in": "r²SCAN", "starting_structure": "a calculated one from the Alexandria database"}, "ground_state": {"method": "r²SCAN", "program": "dft", "energy_above_hull_meV_per_atom": 0}, "notes_on_the_results": {"notes": ["By their coarse meshes of k-points, the list's energies can be several meV off.", "Spins are parallel out to 3.49 Å, and opposed in all of the V–V pairs at 3.95 Å and in all at 5.27 Å. The spins form alternating (110) layers, 2.8 Å apart.", "This is the lowest state found from 13 collinear starts. The list's distances and energies, per V, are from rougher runs with fewer k-points, on one structure close to the final one. With the two compared states relaxed and with the full k-points, this state lies 50 meV per V below parallel spins."]}}